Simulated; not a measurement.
{"material": "amorphous SiO₂/largely crystalline HfO₂ with an oxide layer of 75% Sn and 25% Nb", "family": "dipole layers between amorphous silica and largely crystalline hafnia", "design": {"dopant": "Sn", "codopant": "Nb", "share": 25}, "added_cations_1e14_per_cm2": {"Nb": 1.81, "Sn": 5.44}, "method": "Learned potentials made this structure. NEP89 quenched the two films, and PET-MAD relaxed them, and then, with every mass set to 25 u, melted the middle of the stack at 5000 K, held it at 3200 K for 4.5 ps, cooled it to 1400 K in 9 ps and then to 100 K, and relaxed it. r²SCAN at 500 eV (PAW, Γ point, dipole correction) then relaxed it for up to 12 steps, towards 0.12 eV/Å. Atoms tagged 0 stayed where the potentials put them, and those tagged 2 moved as one body. The undoped stacks' and crystalline oxides' values were calculated beforehand in the DFT code, with the same PAW files. A threshold shift is the vacuum step of a blank, which is the same stack with a layer of HfO₂, less this stack's.", "check_against_measurements": "This method missed its check: for six elements, differences between mean shifts were 0.32 V off, where 0.25 was allowed and predicting no change gives 0.44. That supports a large change's direction, and not its size. The other quantities are unchecked. No measured shift was compared for Nb. No measured shift was compared for Sn.", "limits": "There is no silicon channel, gate metal or fixed charge, and the layer was put at the interface by hand. The potentials have no explicit long-range electrostatics. PET-MAD's energies favour large dipoles more than r²SCAN's do, so it probably exaggerates differences between layers. The slab's free faces can set its gap. The melt's height is fixed by an assumed volume for each oxide, which the added thickness mostly repeats.", "note": "This is one small glass. Its step scatters from glass to glass by 0.6 to 1.2 V, depending on the layer, so only the mean of many is a prediction. A state's shares are as the DFT code divides it among the atoms, and another division would give other shares.", "zero_of_the_shifts": "The blank only adds HfO₂ to HfO₂, which should shift nothing, yet its vacuum step lies 0.26 ± 0.05 V from that of the stack with no layer, for an unknown cause. So the zero of these shifts is unsure by about that much, and those from the blank were mostly more negative than the measured ones. This layer's mean shift is negative from the blank and positive from the stack with no layer, so the calculation doesn't show which way it moves a threshold.", "threshold_shift_of_all_cells_V": {"mean": -0.129, "standard_error": 0.076, "cells": 112, "mean_from_the_stack_with_no_layer": 0.129}, "r2SCAN": {"vacuum_step_hafnia_less_silica_eV": -2.282, "slab_gap_eV": 3.192, "highest_filled_state_shares": {"O": 0.96, "Si": 0.01, "Hf": 0.0, "Sn": 0.02, "Nb": 0.0}, "lowest_empty_state_shares": {"O": 0.57, "Si": 0.02, "Hf": 0.07, "Sn": 0.31, "Nb": 0.04}, "threshold_shift_V": 0.987, "largest_force_left_eV_per_angstrom": 0.097, "dopants": {"Nb": {"effective_coordination_number": 4.03, "oxygen_bond_angstrom": 1.863, "share_of_its_oxygens_on_Si": 0.22, "share_of_its_oxygens_on_Hf": 0.33}, "Sn": {"effective_coordination_number": 5.02, "oxygen_bond_angstrom": 2.032, "share_of_its_oxygens_on_Si": 0.36, "share_of_its_oxygens_on_Hf": 0.36}}, "Si_O_Si_bridges": 40, "oxygens_on_one_Si": 16, "O_O_bonds": 0}, "structure_from_the_learned_potentials": {"cell_angstrom": [10.5, 10.5, 29.0], "elements": "O O Si O O O O Si O O O Si O O O Si O Si Si O O O O O O O Si O Si Si O O O Si O O Si O Si O Si O O O O Si O O Si O Si O O O O Si O O Si O O Si Si O O Si Si O Si Si O O O O Hf O O O O O O O O O Hf Hf O Hf Hf O O Hf O Hf O O O Hf O Hf Hf O O O O O O Hf Hf O O O Hf Hf O O Hf O Hf O O Hf O O O Hf O O O O Hf Hf O Hf O O O Hf O O O O Hf Hf O O O O Sn O O O O O O O Nb O Nb Sn Sn Sn O Sn O Sn O O O", "tags": "1000100110000110010010110010011010101111100110011111001110000100111100112212111222122212111221121121212122212211121212112222122111122211211121211111111111111111111111111", "positions_angstrom": [[6.45, 9.331, 9.546], [10.329, 9.98, 5.231], [3.38, 1.358, 5.934], [6.757, 5.049, 8.128], [0.916, 9.417, 9.633], [6.169, 8.656, 5.43], [4.841, 9.188, 7.613], [1.072, 1.371, 16.364], [4.682, 4.708, 18.296], [3.032, 5.545, 5.005], [8.821, 7.913, 5.307], [7.364, 7.682, 5.974], [7.902, 3.769, 6.159], [7.576, 7.26, 10.304], [8.856, 6.945, 13.364], [0.332, 0.782, 6.049], [10.494, 8.426, 7.339], [4.192, 2.107, 8.932], [10.331, 9.633, 8.428], [9.469, 2.91, 8.155], [9.165, 4.168, 10.542], [4.723, 3.605, 8.755], [5.395, 5.879, 10.207], [5.391, 1.03, 9.062], [10.488, 4.592, 6.451], [1.016, 7.548, 5.04], [10.224, 3.475, 9.499], [3.54, 8.05, 5.668], [9.413, 3.357, 6.594], [5.902, 4.416, 12.924], [8.377, 1.764, 11.252], [0.295, 0.471, 7.652], [0.302, 2.21, 10.358], [10.304, 8.426, 5.709], [2.124, 0.209, 16.015], [1.853, 0.997, 5.613], [0.834, 9.357, 11.253], [5.288, 4.394, 14.381], [3.802, 2.458, 11.839], [4.806, 3.772, 11.927], [9.948, 1.496, 11.58], [9.912, 2.078, 5.727], [6.963, 6.157, 5.67], [6.733, 3.516, 10.194], [0.832, 4.545, 8.932], [3.625, 4.202, 5.772], [1.872, 6.428, 7.171], [2.124, 9.711, 12.18], [7.64, 8.391, 9.096], [3.88, 9.622, 10.054], [5.858, 4.554, 9.36], [10.163, 10.413, 11.639], [3.558, 1.579, 7.541], [3.666, 2.724, 5.082], [3.308, 2.202, 10.289], [5.072, 9.935, 9.036], [0.556, 5.029, 12.33], [4.324, 0.111, 5.467], [2.386, 6.914, 5.687], [5.187, 4.408, 6.139], [7.48, 7.823, 7.573], [6.194, 6.944, 11.169], [4.714, 9.126, 6.011], [2.556, 3.998, 6.995], [0.443, 7.838, 11.715], [7.932, 3.311, 11.209], [8.117, 4.605, 16.633], [10.232, 2.201, 13.009], [6.7, 4.818, 6.516], [1.29, 4.928, 7.407], [5.513, 8.222, 11.82], [8.894, 9.413, 9.099], [6.377, 5.7, 23.93], [1.127, 8.454, 22.17], [2.922, 3.359, 18.615], [1.119, 5.727, 21.978], [8.114, 9.874, 18.327], [4.593, 1.135, 12.307], [8.04, 2.215, 18.431], [4.631, 8.456, 22.158], [4.63, 0.481, 21.973], [6.378, 0.45, 23.926], [1.603, 7.378, 14.287], [2.875, 5.702, 23.924], [9.88, 9.574, 22.467], [8.126, 1.737, 23.563], [2.946, 4.597, 20.265], [8.126, 6.986, 23.56], [1.159, 0.56, 19.843], [1.266, 1.862, 17.954], [6.357, 7.143, 20.225], [4.627, 1.739, 23.556], [4.626, 3.205, 22.167], [4.587, 0.742, 19.848], [6.381, 4.598, 20.289], [9.877, 8.139, 23.995], [4.626, 2.2, 18.296], [8.148, 0.726, 19.841], [6.375, 8.142, 23.982], [4.611, 6.057, 19.853], [4.627, 6.991, 23.551], [9.852, 9.814, 20.292], [6.375, 2.891, 23.991], [6.387, 9.828, 20.321], [1.123, 3.202, 22.167], [9.874, 5.697, 23.93], [8.133, 8.451, 22.169], [9.818, 8.493, 18.594], [9.872, 4.321, 22.46], [9.874, 2.889, 23.987], [8.039, 7.399, 18.379], [9.805, 4.552, 20.263], [8.122, 6.053, 19.922], [2.874, 4.322, 22.46], [1.172, 9.535, 18.488], [2.88, 8.141, 23.981], [0.996, 3.497, 13.73], [9.88, 0.449, 23.939], [9.844, 3.288, 18.537], [0.656, 6.805, 17.955], [2.875, 2.89, 23.987], [2.88, 9.574, 22.456], [8.133, 0.475, 21.982], [4.628, 5.726, 21.974], [8.169, 4.785, 18.324], [1.125, 1.738, 23.559], [2.882, 0.45, 23.924], [7.378, 3.748, 12.682], [3.002, 4.987, 16.393], [9.91, 8.467, 16.509], [6.328, 3.267, 18.732], [6.377, 4.323, 22.461], [8.124, 3.198, 22.167], [1.124, 6.988, 23.559], [1.356, 2.656, 15.477], [6.326, 1.808, 20.17], [8.124, 5.726, 21.978], [1.06, 5.88, 19.798], [2.791, 1.891, 20.009], [4.681, 9.896, 18.315], [1.123, 0.479, 21.978], [9.378, 3.63, 16.556], [6.384, 9.574, 22.456], [6.403, 8.588, 18.74], [0.222, 9.612, 14.199], [6.569, 3.979, 16.656], [9.915, 7.113, 20.121], [4.074, 9.286, 13.965], [4.958, 5.228, 16.15], [2.95, 9.848, 20.296], [2.554, 2.867, 12.773], [1.136, 4.348, 18.444], [6.348, 6.043, 12.618], [10.004, 1.783, 19.914], [4.781, 7.387, 18.286], [2.642, 8.069, 16.472], [9.388, 9.764, 15.395], [9.992, 0.861, 16.285], [0.159, 6.601, 13.119], [7.223, 7.138, 14.486], [2.283, 9.258, 14.67], [4.158, 9.716, 12.024], [7.702, 9.076, 14.825], [1.529, 6.358, 16.167], [2.748, 7.092, 19.737], [3.045, 8.636, 18.384], [0.482, 5.299, 14.821], [5.591, 7.007, 15.579], [8.156, 5.905, 15.745]]}, "structure_after_r2SCAN": {"cell_angstrom": [10.5, 10.5, 29.0], "elements": "O O Si O O O O Si O O O Si O O O Si O Si Si O O O O O O O Si O Si Si O O O Si O O Si O Si O Si O O O O Si O O Si O Si O O O O Si O O Si O O Si Si O O Si Si O Si Si O O O O Hf O O O O O O O O O Hf Hf O Hf Hf O O Hf O Hf O O O Hf O Hf Hf O O O O O O Hf Hf O O O Hf Hf O O Hf O Hf O O Hf O O O Hf O O O O Hf Hf O Hf O O O Hf O O O O Hf Hf O O O O Sn O O O O O O O Nb O Nb Sn Sn Sn O Sn O Sn O O O", "tags": "1000100110000110010010110010011010101111100110011111001110000100111100112212111222122212111221121121212122212211121212112222122111122211211121211111111111111111111111111", "positions_angstrom": [[6.479, 9.292, 9.563], [10.329, 9.98, 5.231], [3.38, 1.358, 5.934], [6.757, 5.049, 8.128], [0.98, 9.394, 9.578], [6.169, 8.656, 5.43], [4.841, 9.188, 7.613], [1.113, 0.982, 16.142], [4.689, 4.181, 18.086], [3.032, 5.545, 5.005], [8.821, 7.913, 5.307], [7.364, 7.682, 5.974], [7.902, 3.769, 6.159], [7.644, 7.195, 10.261], [9.038, 6.62, 13.235], [0.332, 0.782, 6.049], [10.494, 8.426, 7.339], [4.235, 2.082, 8.904], [10.331, 9.633, 8.428], [9.469, 2.91, 8.155], [9.209, 4.061, 10.565], [4.723, 3.605, 8.755], [5.441, 5.796, 10.22], [5.447, 1.012, 9.006], [10.488, 4.592, 6.451], [1.016, 7.548, 5.04], [10.269, 3.422, 9.485], [3.54, 8.05, 5.668], [9.413, 3.357, 6.594], [5.966, 4.263, 12.852], [8.441, 1.612, 11.162], [0.295, 0.471, 7.652], [0.356, 2.118, 10.289], [10.304, 8.426, 5.709], [2.179, -0.144, 15.769], [1.853, 0.997, 5.613], [0.937, 9.224, 11.186], [5.357, 4.307, 14.302], [3.9, 2.313, 11.802], [4.851, 3.66, 11.864], [10.019, 1.371, 11.496], [9.912, 2.078, 5.727], [6.963, 6.157, 5.67], [6.789, 3.423, 10.136], [0.852, 4.519, 8.936], [3.625, 4.202, 5.772], [1.872, 6.428, 7.171], [2.239, 9.507, 12.154], [7.672, 8.366, 9.09], [3.944, 9.589, 10.051], [5.9, 4.494, 9.35], [10.298, 10.301, 11.624], [3.558, 1.579, 7.541], [3.666, 2.724, 5.082], [3.363, 2.095, 10.272], [5.12, 9.917, 9.02], [0.789, 4.784, 12.178], [4.324, 0.111, 5.467], [2.386, 6.914, 5.687], [5.187, 4.408, 6.139], [7.48, 7.823, 7.573], [6.288, 6.843, 11.13], [4.714, 9.126, 6.011], [2.556, 3.998, 6.995], [0.559, 7.672, 11.531], [7.977, 3.157, 11.153], [8.168, 4.107, 16.402], [10.278, 2.074, 12.93], [6.7, 4.818, 6.516], [1.29, 4.928, 7.407], [5.598, 8.089, 11.807], [8.915, 9.404, 9.132], [6.414, 5.153, 23.702], [1.164, 7.907, 21.942], [2.942, 2.814, 18.407], [1.156, 5.179, 21.751], [8.149, 9.354, 18.079], [4.764, 1.02, 12.234], [8.073, 1.697, 18.212], [4.668, 7.909, 21.93], [4.667, -0.066, 21.745], [6.414, -0.097, 23.698], [1.853, 7.007, 14.024], [2.912, 5.154, 23.696], [9.917, 9.027, 22.24], [8.162, 1.19, 23.335], [2.986, 4.046, 20.055], [8.163, 6.439, 23.332], [1.168, 0.05, 19.624], [1.264, 1.36, 17.768], [6.382, 6.606, 19.963], [4.664, 1.192, 23.329], [4.663, 2.658, 21.94], [4.639, 0.21, 19.621], [6.424, 4.055, 20.053], [9.914, 7.592, 23.767], [4.656, 1.67, 18.094], [8.173, 0.189, 19.605], [6.412, 7.594, 23.754], [4.64, 5.512, 19.652], [4.664, 6.444, 23.324], [9.873, 9.283, 20.069], [6.412, 2.344, 23.764], [6.431, 9.277, 20.074], [1.16, 2.655, 21.939], [9.911, 5.15, 23.702], [8.17, 7.904, 21.942], [9.855, 7.965, 18.375], [9.909, 3.774, 22.232], [9.911, 2.342, 23.76], [8.093, 6.866, 18.159], [9.851, 4.013, 20.047], [8.169, 5.523, 19.697], [2.91, 3.775, 22.232], [1.206, 9.038, 18.286], [2.917, 7.593, 23.753], [1.088, 3.283, 13.677], [9.917, -0.099, 23.711], [9.886, 2.766, 18.301], [0.738, 6.346, 17.779], [2.911, 2.343, 23.759], [2.917, 9.026, 22.228], [8.169, -0.072, 21.754], [4.665, 5.179, 21.747], [8.275, 4.281, 18.095], [1.162, 1.19, 23.331], [2.918, -0.098, 23.696], [7.409, 3.537, 12.639], [3.085, 4.751, 16.157], [9.981, 7.972, 16.295], [6.36, 2.736, 18.489], [6.414, 3.775, 22.234], [8.16, 2.65, 21.94], [1.161, 6.441, 23.331], [1.44, 2.351, 15.404], [6.366, 1.273, 19.943], [8.161, 5.178, 21.75], [1.093, 5.356, 19.582], [2.821, 1.344, 19.787], [4.722, 9.358, 18.104], [1.159, -0.068, 21.75], [9.4, 3.095, 16.321], [6.42, 9.027, 22.229], [6.438, 8.039, 18.466], [0.303, 9.095, 14.001], [6.596, 3.57, 16.48], [9.951, 6.581, 19.914], [4.224, 9.132, 13.912], [5.042, 5.023, 16.114], [2.992, 9.307, 20.075], [2.671, 2.623, 12.785], [1.183, 3.844, 18.224], [6.478, 5.883, 12.553], [10.02, 1.258, 19.695], [4.778, 6.818, 18.051], [2.696, 7.73, 16.288], [9.476, 9.315, 15.193], [10.058, 0.44, 16.029], [0.339, 6.371, 12.892], [7.388, 6.765, 14.358], [2.386, 8.925, 14.434], [4.303, 9.608, 11.993], [7.78, 8.721, 14.62], [1.602, 6.061, 15.959], [2.792, 6.563, 19.562], [3.075, 8.131, 18.226], [0.495, 5.048, 14.687], [5.884, 6.76, 15.659], [8.26, 5.393, 15.499]]}, "run_times": ["melt and quench of 2 cells with the learned potential PET-MAD, 64 runs (169 atoms): 3,264 to 5,570 s each on 4 vCPUs (AMD EPYC, Intel Xeon).", "r²SCAN relaxation, 126 runs (169 atoms): 157 to 1,310 s each on 16 vCPUs (AMD EPYC, Intel Xeon).", "HSE06 single point, 3 runs (169 atoms): 434 to 859 s each on 16 vCPUs (AMD EPYC, Intel Xeon)."]}